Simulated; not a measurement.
{"formula": "PbCdOF2", "space_group": "Cmcm", "property": "relaxed structure and formation energy", "method": {"name": "r²SCAN+rVV10", "program": "dft", "known_error": "On layered crystals in our tests, it missed measured formation enthalpies by 0.08 eV per atom and volumes by 1.9% on average; but in 131 F-rich crystals, r²SCAN+rVV10, mostly without a U, made every volume smaller than the measured one, by 6% on average. Its competing phases and elements may have used any of our builds. Put on one zero, their energies agreed within 0.13 meV per atom in nine of ten, but about one magnetic run in fifty ended in another state."}, "notes": ["A learned potential took the relaxation's first steps, and DFT finished it. No distortion of lower symmetry was looked for, except any that an order of spins or orbitals brings, so the crystal may be unstable against one.", "The values with spin–orbit coupling rest on a further run, with no atom moved. All the others leave it out. In our tests on four compounds of Pb, formation energies lay 0.12 eV per atom below measured enthalpies on average without the coupling, and 0.03 below with it.", "The hull is built from a list of measured and predicted phases of these elements, in the same method. Most of those were relaxed by a learned potential and then loosely by DFT, which in a few left the potential's cell as it was.", "Without spin–orbit coupling, which lowers free atoms of Tl, Pb, Bi and Po, the cohesive energy is too high.", "The formation energy is relative to fcc Pb, hcp Cd, O₂ molecules and F₂ molecules.", "Our list of phases has no other structure of this formula, so none was compared.", "The gap of an oxide of Zn, Cd, In or tetravalent Sn in r²SCAN+rVV10 is often half the real one."], "structure": {"cell": {"a": 3.593, "b": 10.961, "c": 7.83}, "sites": [["Pb", "4c", 0, 0.2793, 0.25], ["Cd", "4a", 0, 0, 0], ["O", "4c", 0, 0.9145, 0.25], ["F", "8f", 0, 0.3643, 0.5403]], "relaxed_in": "r²SCAN+rVV10", "before_relaxation": {"source": "a calculated one from the Alexandria database", "space_group": "Cmcm", "cell": {"a": 3.669, "b": 11.519, "c": 7.903}, "sites": [["Pb", "4c", 0, 0.2865, 0.25], ["Cd", "4a", 0, 0, 0], ["O", "4c", 0, 0.9154, 0.25], ["F", "8f", 0, 0.3664, 0.5414]]}}, "values": {"formation_energy_eV_per_atom": -2.066, "energy_above_hull_meV_per_atom": 14, "cohesive_energy_eV_per_atom": 3.88, "band_gap_eV": 2.36, "gap_is_direct": true, "least_direct_gap_eV": 2.36, "density_g_per_cm3": 8.05, "volume_Å3_per_atom": 15.42, "magnetic_order": "none", "formation_energy_with_spin_orbit_eV_per_atom": -2.004, "band_gap_with_spin_orbit_eV": 2.27, "least_direct_gap_with_spin_orbit_eV": 2.27, "dimensions_of_bonding": 2, "is_polar": false, "nearest_neighbours_Å": {"Cd–O": 2.17, "Pb–O": 2.33, "Cd–F": 2.35}, "neighbours": {"Pb": "2 O at 2.33 Å and 6 F (2 at 2.46 and 4 at 2.90 Å)", "Cd": "2 O at 2.17 Å and 4 F at 2.35 Å [CdO₂F₄ octahedron, angles 80 to 100°]", "O": "2 Cd at 2.17 Å and 2 Pb at 2.33 Å", "F": "2 Cd at 2.35 Å and 3 Pb (1 at 2.46 and 2 at 2.90 Å)"}, "shortest_distances_of_other_pairs_Å": {"Pb–Cd": 3.59, "Pb–Pb": 3.59, "Cd–Cd": 3.59}, "lowest_mixture_of_other_formulas": [{"formula": "PbF2", "space_group": "Pnma", "share_of_atoms": 0.6, "formation_energy_eV_per_atom": -2.591, "structure_is_from": "the Materials Project"}, {"formula": "CdO", "space_group": "Fm-3m", "share_of_atoms": 0.4, "formation_energy_eV_per_atom": -1.313, "structure_is_from": "the Materials Project"}], "energy_above_that_mixture_meV_per_atom": 14}, "notes_on_the_results": {"notes": ["Through its 2 O and 6 F, Pb shares faces with 2 Pb, edges with 4 Pb and 6 Cd, and corners with 4 Cd. Through its 2 O and 4 F, Cd shares edges with 6 Pb and 2 Cd, and corners with 4 Pb and 2 Cd (Cd–O–Cd 129°).", "The strongest bonds, judged by their lengths, form layers, and the shortest contact between those is Pb–F at 2.90 Å. The longer bonds between the layers would make it count as three-dimensional if all were about 0.1 Å shorter, so calling it layered says little about how firmly the layers hold.", "No moments survive from a start with parallel spins.", "The band gap is direct, at the zone-boundary point k = (0, 1, 0). Here k is in the reciprocal axes of the conventional cell."]}, "run_times": {"relaxation_and_ground_state": ["The learned potential PET-MAD, first guess at the structure, which DFT may not use (10 atoms): 13 s on 4 vCPUs (AMD EPYC).", "r²SCAN+rVV10 single point, 2 runs (10 atoms): 6 s (48 k-points) and 19 s (81 k-points, spin-polarised) on 4 vCPUs (Intel Xeon).", "r²SCAN+rVV10 relaxation (10 atoms, 81 k-points, 8 steps): 23 s on 4 vCPUs (Intel Xeon).", "r²SCAN+rVV10 relaxation (10 atoms, 288 k-points, 2 steps): 5 s on 16 vCPUs (AMD EPYC).", "r²SCAN+rVV10 single point with band energies (10 atoms, 81 k-points, bands at 97 k-points): 10 s on 16 vCPUs (Intel Xeon).", "r²SCAN+rVV10 single point with band energies (10 atoms, 81 k-points, bands at 4 k-points): 10 s on 4 vCPUs (Intel Xeon).", "r²SCAN+rVV10+SOC single point with band energies (10 atoms, 48 k-points, bands at 12 k-points): 6 s on 16 vCPUs (Intel Xeon).", "Together these used 10 vCPU-minutes."]}}